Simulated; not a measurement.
{"formula": "BiInS3", "space_group": "P2_1/m", "property": "point defect", "of": {"defect": "Er on Bi's site"}, "method": {"name": "HSE06 supercell at one k-point, with the atoms held where r²SCAN+rVV10 left them after a search in PBEsol, and corrected for its size, with the 4f electrons of Er held in the core, as many as Er³⁺ has", "program": "VASP 6.6.1, with our DFT code for the band gap and the permittivities, and pydefect 0.10.1 for the correction", "known_error": "This sort of defect wasn't checked systematically, but donors' levels deeper than 0.1 eV were 0.3 eV from measured ones on average, and anion vacancies' 0.5 eV; any level at which the 4f shell of Er gains or loses an electron is missing, and so is any charge that needs one."}, "notes": ["Charges from +2 to −2 were calculated, in a supercell of 50 atoms whose images lie 10.2 Å apart. There, at one mean-value k-point, away from Γ, VASP relaxed 17 defect structures with PBEsol, and then, with r²SCAN+rVV10, the best at each charge that the defect held. A relaxation stops, often at its first step in the second functional, once it is predicted to gain under 4 meV more in the first or 8 meV in the second, and that gain is counted. One that runs out of steps may have up to 50 meV left. The size correction (after Kumagai and Oba) uses a static permittivity of 14 to 48 by axis.", "An electron that might trap itself beside it wasn't sought. This Er has no valence electron left to give once the defect's charge is 0, so at +2 the further holes are on the host's atoms. Only the nearest neighbours are listed, so longer bonds may be left out.", "The remaining notes are on the crystal's structure and ground state.", "Without spin–orbit coupling, the gap in r²SCAN+rVV10 of a compound of Pb, Bi or Po can be far wider than the real one, as it is in PbTe and Bi₂Te₃.", "With spin–orbit coupling a gap in r²SCAN+rVV10 is usually too narrow, so it needn't be nearer the real one than the gap without."], "caution": "Some of these results are doubtful; see the notes after them.", "structure": {"cell": {"a": 6.535, "b": 3.887, "c": 9.791, "beta": 92.66}, "sites": [["Bi", "2e", 0.1092, 0.25, 0.3512], ["In", "2e", 0.7436, 0.25, 0.9946], ["S", "2e", 0.0713, 0.25, 0.851], ["S", "2e", 0.4269, 0.25, 0.1474], ["S", "2e", 0.748, 0.25, 0.4799]], "relaxed_in": "r²SCAN+rVV10", "starting_structure": "a calculated one from the Materials Project"}, "values": {"host_band_gap_eV": 1.97, "stable_charges": [2, 0], "further_charges_may_be_stable": true, "transition_levels": [{"charges": "+2/0", "above_valence_band_eV": 0.27, "below_conduction_band_eV": 1.7}]}, "ground_state": {"method": "r²SCAN+rVV10", "program": "our DFT code", "energy_above_hull_meV_per_atom": 29, "magnetic_order": "none"}, "notes_on_the_results": {"notes": ["VASP then ran HSE06 on two of the defect's structures and on the perfect cell, with the atoms held. Those are the states that were stable in r²SCAN or might become so, and the hybrid hasn't tested any other charge. The valence-band top is the perfect cell's highest level, moved by r²SCAN's step from its k-point to the true top, and the gap of 2.0 eV is HSE06's by our DFT code. These values leave out spin–orbit coupling, which narrows the ground state's gap by 0.50 eV.", "As the Fermi level rises through the gap, the defect's charge goes from +2 to 0. (+2/0) lies 0.27 eV above the valence-band top and 1.70 eV below the conduction-band bottom. It takes more than one electron at once, and there the charge +1 lies at most 0.27 eV higher (which is what a free hole adds to the charge of 0), so the size of any negative U isn't known. No negative state was found to be stable in the gap.", "Counting from the valence-band top, the study from r²SCAN+rVV10's energies, in the same gap, has (+2/0) at 0.14 eV.", "At a charge of 0, it has 6 S at 2.67 to 2.80 Å, where Bi had 6 S at 2.69 to 2.98 Å. At a charge of +2, it has 6 S at 2.62 to 2.93 Å, where Bi had 6 S at 2.69 to 2.98 Å, and lies 0.5 Å off the site, and 2 S atoms have moved 0.9 to 1.0 Å off their sites, and two S have formed a bond of 2.08 Å.", "The 4f electrons of Er are held in the core, so any band edge, level or trapping that they would bring is left out. That near the valence-band top, and at so high a charge, (+2/0) may not lie in the gap at all, given the error of the correction for the cell's size.", "The remaining notes are on the crystal's structure and ground state.", "The crystal lies 29 meV per atom above another structure of this formula, one built by analogy with a form of InSbS₃, in space group Pnma."]}, "run_times": {"this_property": ["Our DFT code, r²SCAN single point, 2 runs (10 atoms): 7 s (36 k-points) and 39 s (150 k-points) on 4 vCPUs.", "Our DFT code, r²SCAN single point with band energies (10 atoms, 36 k-points, bands at 102 k-points): 7 s on 16 vCPUs (Intel Xeon).", "Our DFT code, r²SCAN single point with band energies, 4 runs (10 atoms): from 8 s (72 k-points, bands at 4 k-points) to 15 s (36 k-points, bands at 46 k-points) on 4 vCPUs (Intel Xeon), summing to 48 s.", "Our DFT code, HSE06 single point with band energies (10 atoms, 36 k-points, bands at 5 k-points): 73 s on 16 vCPUs (AMD EPYC).", "Our DFT code, r²SCAN DFPT Γ-point phonons, permittivity and Born charges with their ground state (10 atoms, 60 k-points, further k-points of its own for the field's response): 84 s on 4 vCPUs (AMD EPYC 9R45).", "pydefect, finite-size charge corrections, 18 runs: 2 to 7 s each on 4 vCPUs (AMD EPYC), summing to 43 s.", "Its runs, timed or not, include those on the perfect crystal, and the semilocal search for the defect's structures."]}}